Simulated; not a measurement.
{"formula": "C14H8S4", "space_group": "Cc", "property": "Bader charges", "method": {"name": "r²SCAN+rVV10, with Bader's analysis of the density", "program": "our DFT code", "known_error": "In our tests on over 100 crystals, our DFT code's and VASP's mean charges of an element differed by 0.01 e in the median, and by about 0.3 e at most, in perchlorates, where our DFT code's match a calculation with all the electrons."}, "notes": ["Sites are numbered by element in the order of the structure's list, and are given only where an element's atoms differ by 0.05 e or more.", "A Bader charge is not an oxidation state: in a salt it's usually smaller, and in an alloy it also counts how the atoms share the space.", "Our own script averages the atoms' charges, and gives any maximum of the density on a bond between two like atoms of a non-metal or metalloid to those atoms.", "The remaining notes are on the crystal's structure and ground state.", "In a crystal of molecules, the gap in r²SCAN+rVV10 was typically 35 to 45% narrower than by G₀W₀ in our tests."], "structure": {"cell": {"a": 15.15, "b": 11.358, "c": 7.718, "beta": 112.62}, "sites": [["C", "4a", 0, 0.0125, 0], ["C", "4a", 0.0096, 0.4248, 0.5341], ["C", "4a", 0.0263, 0.3132, 0.6181], ["C", "4a", 0.0313, 0.2395, 0.1539], ["C", "4a", 0.0898, 0.0647, 0.0547], ["C", "4a", 0.1054, 0.1774, 0.1313], ["C", "4a", 0.1823, 0.3693, 0.5737], ["C", "4a", 0.268, 0.366, 0.5576], ["C", "4a", 0.3487, 0.0802, 0.0201], ["C", "4a", 0.3652, 0.1909, 0.1037], ["C", "4a", 0.4209, 0.0215, 0.9859], ["C", "4a", 0.426, 0.4264, 0.5245], ["C", "4a", 0.4418, 0.3126, 0.6009], ["C", "4a", 0.4542, 0.2443, 0.1547], ["H", "4a", 0.0437, 0.3271, 0.2142], ["H", "4a", 0.1473, 0.0155, 0.038], ["H", "4a", 0.1753, 0.2181, 0.1755], ["H", "4a", 0.2792, 0.0387, 0.9793], ["H", "4a", 0.3087, 0.2376, 0.1283], ["H", "4a", 0.408, 0.0642, 0.4193], ["H", "4a", 0.4673, 0.33, 0.2214], ["H", "4a", 0.4881, 0.4247, 0.9405], ["S", "4a", 0.1063, 0.4917, 0.5025], ["S", "4a", 0.1414, 0.2557, 0.6781], ["S", "4a", 0.3116, 0.4847, 0.4681], ["S", "4a", 0.3447, 0.2441, 0.6284]], "relaxed_in": "r²SCAN+rVV10", "starting_structure": "a measured one from the Crystallography Open Database"}, "values": {"mean_charges_e": {"C": -0.1, "H": 0.06, "S": 0.23}, "charges_of_unlike_sites_e": {"C1": -0.01, "C2": -0.18, "C3": -0.18, "C4": -0.01, "C5": -0.03, "C6": -0.02, "C7": -0.28, "C8": -0.29, "C9": -0.02, "C10": -0.02, "C11": 0.0, "C12": -0.18, "C13": -0.19, "C14": 0.0}, "mean_basin_volumes_Å3": {"C": 10.7, "H": 6.6, "S": 25.3}}, "ground_state": {"method": "r²SCAN+rVV10", "program": "our DFT code", "energy_above_hull_meV_per_atom": 199, "magnetic_order": "none"}, "notes_on_the_results": {"notes": ["The remaining notes are on the crystal's structure and ground state.", "Its volume ends 6% smaller than in the measured structure from which it began. The calculation leaves out thermal and zero-point expansion."]}, "run_times": {"this_property": ["Our DFT code, r²SCAN+rVV10 single point with Bader charges (52 atoms, 75 k-points): 46 s on 16 vCPUs (Intel Xeon)."]}}